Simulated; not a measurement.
{"formula": "NbRh7", "space_group": "Fm-3m", "property": "relaxed structure and formation energy", "method": {"name": "r²SCAN", "program": "dft", "known_error": "On alloys and other crystals with few anions or none in our tests, it missed measured formation enthalpies by 0.05 eV per atom and volumes by 1.5% on average. Its competing phases and elements may have used any of our builds. Put on one zero, their energies agreed within 0.13 meV per atom in nine of ten, but about one magnetic run in fifty ended in another state."}, "notes": ["A learned potential took the relaxation's first steps, and DFT finished it. No distortion of lower symmetry was looked for, except any that an order of spins or orbitals brings, so the crystal may be unstable against one.", "The hull is built from a list of measured and predicted phases of these elements, in the same method. Most of those were relaxed by a learned potential and then loosely by DFT, which in a few left the potential's cell as it was.", "In our tests the cohesive energies of 22 transition metals missed by 0.4 eV per atom on average, and a compound carries its elements' errors in proportion.", "The states at the Fermi level are averaged over about 0.1 eV.", "A label such as Rh1 counts that element's sites, in the structure's order.", "The formation energy is relative to bcc Nb and fcc Rh.", "Our list of phases has no other structure of this formula, so none was compared."], "values": {"formation_energy_eV_per_atom": -0.26, "energy_above_hull_meV_per_atom": 31, "cohesive_energy_eV_per_atom": 5.82, "band_gap_eV": 0.0, "states_at_fermi_level_per_eV_per_atom": 0.97, "unenhanced_sommerfeld_coefficient_mJ_per_K2_per_mol_of_atoms": 2.28, "density_g_per_cm3": 11.97, "volume_Å3_per_atom": 14.1, "magnetic_order": "none", "dimensions_of_bonding": 3, "is_polar": false, "nearest_neighbours_Å": {"Nb–Rh": 2.71, "Rh–Rh": 2.71}, "neighbours": {"Nb": "12 Rh at 2.71 Å [cuboctahedron]", "Rh1": "12 Rh at 2.71 Å [cuboctahedron]", "Rh2": "2 Nb at 2.71 Å and 10 Rh at 2.71 Å [cuboctahedron]"}, "lowest_mixture_of_other_formulas": [{"formula": "NbRh3", "space_group": "P6_3/mmc", "share_of_atoms": 0.5, "formation_energy_eV_per_atom": -0.582, "structure_is_from": "the Materials Project"}, {"formula": "Rh", "share_of_atoms": 0.5}], "energy_above_that_mixture_meV_per_atom": 31}, "structure": {"cell": {"a": 7.67}, "sites": [["Nb", "4a", 0, 0, 0], ["Rh", "4b", 0.5, 0.5, 0.5], ["Rh", "24d", 0, 0.25, 0.25]], "relaxed_in": "r²SCAN", "before_relaxation": {"source": "a calculated one from the Alexandria database", "space_group": "Fm-3m", "cell": {"a": 7.75}, "sites": [["Nb", "4a", 0, 0, 0], ["Rh", "4b", 0.5, 0.5, 0.5], ["Rh", "24d", 0, 0.25, 0.25]]}}, "notes_on_the_results": {"notes": ["The relaxed crystal is itself among the listed phases, one from Alexandria.", "No lower state came from starting with parallel or opposed spins."]}, "run_times": {"relaxation_and_ground_state": ["The learned potential PET-MAD, first guess at the structure, which DFT may not use (8 atoms): 16 s on 4 vCPUs (Intel Xeon).", "r²SCAN single point, 16 runs: from 5 s (8 atoms, 7×7×7 k-mesh, light settings) to 52 s (16 atoms, 256 k-points, spin-polarised, light settings) on 4 vCPUs, summing to 4.1 min.", "r²SCAN relaxation (8 atoms, 7×7×7 k-mesh, 4 steps): 3 s on 16 vCPUs (AMD EPYC).", "r²SCAN single point with band energies (8 atoms, 432 k-points, bands at 72 k-points): 13 s on 4 vCPUs (Intel Xeon).", "Together these used 19 vCPU-minutes."]}}